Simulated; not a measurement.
{"formula": "CuZnO(AsO4)", "space_group": "Pnnm", "property": "band gap", "method": {"name": "HSE06, without phonons or spin–orbit coupling, but for the values that name the coupling", "program": "dft", "known_error": "In our one test on a compound with trivalent Cu, Ag or Au, the mixed-valent AgO, HSE06's gap was a few tenths of an eV narrower than the measured one, though it often overstates other metals' gaps between d levels."}, "notes": ["If this gap lies between the filled and the empty d levels of Cu, HSE06 may overstate it, since in pyrite it sets such levels over 1 eV farther apart than GW does (Zhang and Jiang, 2021, Front. Chem. 9, 747972).", "Coordinates of k are in the reciprocal axes of the conventional cell."], "values": {"band_gap_eV": 2.12, "gap_type": "indirect", "valence_top_at": "Γ", "conduction_bottom_at": "zone-boundary point k = (0, 0, 0.5)", "least_direct_gap_eV": 2.17, "least_direct_gap_at": "Γ", "band_gap_with_spin_orbit_eV": 2.12}, "structure": {"cell": {"a": 8.566, "b": 8.685, "c": 5.723}, "sites": [["Cu", "4e", 0, 0, 0.2451], ["Zn", "4g", 0.3514, 0.1109, 0], ["As", "4g", 0.272, 0.7466, 0], ["O", "4g", 0.1155, 0.0671, 0], ["O", "4g", 0.3755, 0.5723, 0], ["O", "4g", 0.4049, 0.8898, 0], ["O", "8h", 0.1617, 0.7518, 0.239]], "relaxed_in": "r²SCAN", "starting_structure": "a calculated one from the Alexandria database"}, "ground_state": {"method": "r²SCAN", "program": "dft", "energy_above_hull_meV_per_atom": 51, "band_gap_eV": 0.76, "magnetic_order": "none"}, "notes_on_the_results": {"notes": ["Spin–orbit coupling doesn't change the gap in r²SCAN on this structure, and so is taken not to change HSE06's.", "In hindsight, the test on AgO probably shows no error of HSE06's."]}, "run_times": {"this_property": ["HSE06 single point with band energies (32 atoms, 54 k-points, bands at 7 k-points): 54 s on 32 vCPUs (AMD EPYC).", "r²SCAN+SOC single point with band energies (32 atoms, 54 k-points, with a search for the band edges over many further k-points): 36 s on 16 vCPUs (AMD EPYC).", "Together these used 38 vCPU-minutes.", "Of these, the runs added for a study of the band edges with spin–orbit coupling (methods run: r²SCAN+SOC) used 9.6 vCPU-minutes.", "A calculation may also rest on runs that weren't added for it."]}}